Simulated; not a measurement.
{"formula": "K3RhO3", "space_group": "P-1", "property": "electric field gradients and quadrupole couplings", "method": {"name": "r²SCAN", "program": "dft", "known_error": "In our tests on 74 crystals, 83 quadrupole couplings of various elements lay typically 10% from the measured ones, and within 25% four times in five, though small ones can be far off."}, "notes": ["The gradients are for atoms at rest. Vzz is the tensor's principal value of largest size. A coupling is the size of eQVzz/h, for the isotope's tabulated quadrupole moment Q (Stone, IAEA, INDC(NDS)-0833, 2021). A site's number counts its element's sites in the structure's order.", "The remaining notes are on the crystal's structure and ground state.", "In our tests on compounds of Rh, Ir, Pd, Pt or Au with oxygen or a halogen, the gap in r²SCAN was typically 30 to 50% narrower than HSE06's, which may itself be too wide."], "caution": "The crystal's structure or ground state is in some doubt; see the notes after the results.", "values": {"sites": {"K1": {"Vzz_1e21_V_per_m2": 3.55, "asymmetry": 0.45, "Vzz_axis": "at 71° to its shortest bond (to O)", "isotope": "39K", "quadrupole_coupling_size_MHz": 5.17, "highest_NQR_line_MHz": 2.67}, "K2": {"Vzz_1e21_V_per_m2": 2.47, "asymmetry": 0.14, "Vzz_axis": "at 84° to its shortest bond (to O)", "isotope": "39K", "quadrupole_coupling_size_MHz": 3.6, "highest_NQR_line_MHz": 1.81}, "K3": {"Vzz_1e21_V_per_m2": 2.89, "asymmetry": 0.57, "Vzz_axis": "at 83° to its shortest bond (to O)", "isotope": "39K", "quadrupole_coupling_size_MHz": 4.21, "highest_NQR_line_MHz": 2.22}, "Rh": {"Vzz_1e21_V_per_m2": -42.4, "asymmetry": 0.15}, "O1": {"Vzz_1e21_V_per_m2": -11.6, "asymmetry": 0.53, "isotope": "17O", "quadrupole_coupling_size_MHz": 7.2, "highest_NQR_line_MHz": 2.06}, "O2": {"Vzz_1e21_V_per_m2": -11.6, "asymmetry": 0.46, "isotope": "17O", "quadrupole_coupling_size_MHz": 7.17, "highest_NQR_line_MHz": 2.07}, "O3": {"Vzz_1e21_V_per_m2": -12.5, "asymmetry": 0.59, "isotope": "17O", "quadrupole_coupling_size_MHz": 7.72, "highest_NQR_line_MHz": 2.19}}}, "structure": {"cell": {"a": 6.172, "b": 6.405, "c": 7.314, "alpha": 83.81, "beta": 101.08, "gamma": 100.96}, "sites": [["K", "2i", 0.2688, 0.1784, 0.4549], ["K", "2i", 0.2618, 0.1835, 0.9464], ["K", "2i", 0.2465, 0.6368, 0.2344], ["Rh", "2i", 0.2766, 0.7381, 0.7529], ["O", "2i", 0.0338, 0.7469, 0.8621], ["O", "2i", 0.3294, 0.5016, 0.6607], ["O", "2i", 0.4906, 0.98, 0.7505]], "relaxed_in": "r²SCAN", "starting_structure": "a calculated one from the Open Quantum Materials Database"}, "ground_state": {"method": "r²SCAN", "program": "dft", "energy_above_hull_meV_per_atom": 51, "magnetic_order": "none"}, "notes_on_the_results": {"notes": ["The remaining notes are on the crystal's structure and ground state.", "The crystal's relaxation moved far from the starting structure.", "Started from a learned potential's guess instead, DFT relaxes the crystal into another form, with space group Cmcm and 19.43 Å³ per atom, which is 34 meV per atom lower, and which the energy above the hull doesn't count."]}, "run_times": {"this_property": ["r²SCAN single point with electric field gradients (14 atoms, 144 k-points): 9 s on 16 vCPUs (AMD EPYC)."]}}